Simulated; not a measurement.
{"formula": "Pb2MnCl6", "space_group": "P4_2/mnm", "property": "magnetic ordering temperature, exchange couplings and magnons", "method": {"name": "r²SCAN+U+rVV10 (U = 1.7 eV on Mn) fit to collinear orders' energies, with a classical Monte Carlo", "program": "The DFT code and UppASD 6.0.2", "known_error": "On oxides and fluorides with a U it was mostly too low, and came within a quarter of the measured ordering temperature for 7 of 9 in our first test but only 1 of 11 in a second, where it gave 0.1 to 2 times the measured one, and it was far too high for a ferromagnetic iodide."}, "notes": ["These values belong to the calculated collinear order, which may well not be the real one, and another order would have others.", "The couplings are from the energies of collinear orders, with the relaxed crystal held. 10 runs were made, in cells of up to 36 atoms. The k-meshes have 8 to 16 points.", "The Curie–Weiss temperature is much rougher than an ordering temperature, and can have the wrong sign where couplings compete.", "A coupling's neighbours are the number of such pairs that an atom of its first site has, on average.", "With the same couplings, quantum spins S would have mean-field and Curie–Weiss temperatures (S + 1)/S times as large as these classical ones.", "With a U the couplings and magnons may still be too strong. Classical spins order too low, which can hide that in the temperature.", "The values leave out spin–orbit coupling.", "The remaining notes are on the crystal's structure and ground state.", "In our tests on five chlorides and bromides, the gap in r²SCAN with a U was up to 1.5 eV too narrow.", "With spin–orbit coupling a gap in r²SCAN+U+rVV10 is usually too narrow, so it needn't be nearer the real one than the gap without.", "r²SCAN+U+rVV10 can choose the wrong magnetic order, or give one to a crystal that really has none."], "caution": "Some of these results are doubtful; see the notes after them.", "values": {"neel_temperature_K": null, "mean_field_temperature_K": null, "curie_weiss_temperature_K": -9.9, "model_keeps_the_order": null, "magnon_bandwidth_meV": null, "mean_spins_with_what_they_induce_μB": {"Mn": 5.0}, "chief_couplings": [{"pair": "Mn–Mn", "distance_Å": 6.47, "neighbours": 4, "spins": "half opposed", "J_meV": -0.13}, {"pair": "Mn–Mn", "distance_Å": 7.76, "neighbours": 8, "spins": "half opposed", "J_meV": -0.15}, {"pair": "Mn–Mn", "distance_Å": 9.15, "neighbours": 2, "spins": "opposed", "J_meV": -0.45}]}, "structure": {"cell": {"a": 6.467, "c": 12.533}, "sites": [["Pb", "4e", 0, 0, 0.3342], ["Mn", "2a", 0, 0, 0], ["Cl", "4f", 0.2799, 0.2799, 0], ["Cl", "8j", 0.3125, 0.3125, 0.3506]], "relaxed_in": "r²SCAN+U+rVV10 (U = 1.7 eV on Mn)", "starting_structure": "a calculated one from the Alexandria database"}, "ground_state": {"method": "r²SCAN+U+rVV10", "program": "dft", "energy_above_hull_meV_per_atom": 70, "magnetic_order": "antiferromagnetic"}, "notes_on_the_results": {"notes": ["They are fitted to E = −Σ J e·e over pairs of unit vectors, so a positive J favours parallel spins. There are 3 couplings, out to 9.1 Å, which take in those of longer bonds. The fit has no separate term for one bond within that reach, at 9.15 Å, so its coupling is either missing or taken in by others. The fit misses the energies by 0.04 meV per spin, where those energies span 1.7 meV per spin. So large a misfit could hide weak couplings that matter, so the results are rough.", "All of one atom's couplings add up to: Mn +0.89 meV. In such a sum each counts as positive where it favours this order. In the model, parallel spins lie 1.7 meV per spin above this order, with the structure held.", "Cooled in UppASD, the model ends in a spiral or canted state, 0.09 meV per spin below this order. That gain is 16.4% of the cooled state's energy. In that state the Mn–Mn pairs at 7.76 Å that are parallel in this order have a mean cosine of −0.27, and the Mn–Mn pairs at 7.76 Å that are opposed in this order have a mean cosine of −0.27. The gain is under twice what the fit misses its own energies by, so it doesn't show which state is really lower.", "In a classical Monte Carlo (UppASD) the cooled state orders at 1.3 K, against 4.1 K in mean field. Since that state isn't the collinear order that was calculated, neither of its temperatures is given as a value. The order's stiffness depends on distant couplings, which stand in for all longer ones, so the Monte Carlo's figure is rough.", "The remaining notes are on the crystal's structure and ground state.", "The ground state's band edges weren't searched for again with spin–orbit coupling, so its gap with that may be too wide."]}, "run_times": {"this_property": ["r²SCAN+U+rVV10 single point, 8 runs (36 atoms, spin-polarised): from 13 s to 38 s (both of those: 8 k-points) on 16 vCPUs (Intel Xeon), summing to 3.1 min.", "r²SCAN+U+rVV10 single point, 2 runs (18 atoms, 16 k-points, spin-polarised): 15 to 16 s each on 4 vCPUs (Intel Xeon).", "UppASD, classical Heisenberg Monte Carlo temperature scan with the model's ground state (4 spins and 28 couplings per cell, supercells of some thousands of spins): 39 s on 16 vCPUs (AMD EPYC).", "Together these used 63 vCPU-minutes."]}}